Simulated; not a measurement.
{"material": "amorphous La₂O₃", "defect": "Sc in place of La", "method": "These results are calculated by density functional theory, in the hybrid HSE06 unless a key names another functional. The film is modelled by 6 periodic cells, with no surface, which were chosen from 9 for a low energy and a wide gap. First the learned potential PET-MAD-S 1.6 quenched them from the melt at about 400 K/ps, with springs to keep hot anions from pairing. r²SCAN then aged each by keeping whichever of over 100 local disturbances lowered it, and r²SCAN+rVV10 relaxed it to zero stress. Plain r²SCAN then relaxed its atoms once more. Each site is a random La atom of a cell. The film only relaxes about the defect, and isn't melted or annealed with it, so an impurity that was there during growth may be bonded otherwise. Our plane-wave PAW DFT code relaxed each charge at fixed volume and spin, first in r²SCAN (500 eV) from distorted starts and from the neighbouring charges' structures, and then in HSE06 (450 eV) from the best of those, at Γ. Spin–orbit coupling and zero-point motion are left out. Charged cells have Kumagai and Oba's correction, and vertical levels that of Gake et al., both in our own code, with the film's dielectric constants from perturbation theory in r²SCAN, at Γ in one to three of its cells.", "known_error": "In our tests, mostly on vacancies, H and main-group guests in oxides and nitrides, a site's thermodynamic level in HSE06 moved by 0.05 eV in VASP at the same structures (root mean square), by 0.2 in a cell four times as large, and by 0.2 with 60% more starts, which moved a mean of six sites by 0.1. Most hardly moved, and a few by 1 eV or more. Those starts moved HSE06's vertical levels by 0.4 eV, and formation energies in both HSE06 and r²SCAN by 0.2, apart from two sites in Si₃N₄. Where we compared them, HSE06's gaps of such cells lay from about 1.5 eV under measured ones (SiO₂ and AlN) to about 1 over (Nb₂O₅), so whether a level near an edge is in a real film's gap isn't settled.", "check_against_measurements": "In HSE06, eleven vertical levels in amorphous oxides were 0.9 eV from measured absorption, photoemission and detrapping energies (root mean square), which misses our bar of 0.6, though an absorption also has the attraction that these leave out. The error in a change was 1.2 eV, against 2.1 for predicting none. HSE06's thermodynamic levels in two silicate glasses failed against redox potentials in melts: under 80% of pairs were in order, and changes were worse than predicting none. A melt compensates each charge and these cells don't, and the errors follow the defect's charge, by about 1 eV for each unit.", "definitions": "A level is the Fermi level at which two relaxed charges are equal in energy, whatever barrier lies between them. A vertical level keeps the atoms of its first charge, and has no attraction between electron and hole. Each method's edges are its own highest filled and lowest empty levels of the same cell with nothing added. They can be tail states, and they and the film's own traps can lie on the miscoordinated atoms that a fast quench leaves. U is the level at which a charge gains an electron less that at which it loses one. It is given only at sites where every carrier is on or beside the defect, and the spin on the Sc changes in both steps with no bond between anions made or broken, so its mean needn't be the difference of the mean levels. A carrier counts as spread if under about half of it lies in a sphere of 15 atoms' volume. So small a cell can't hold a shallow, hydrogen-like state. A state with no unpaired electron is spin-restricted. Each method has its own state of each charge, which is the lowest that it found, except that one with a spread carrier has to be 0.7 eV lower to count, and one with a carrier trapped elsewhere 0.5 eV. Charges that weren't tried can be lower, as the film itself can trap further carriers. A bond is any contact within 0.45 Å of the covalent radii's sum that no third atom bridges at over 80°. Formation energies have the Fermi level at the method's own valence edge, and exchange atoms with hcp Sc and double hcp La. They leave out what the glass itself gained, where undoing the defect shows a gain. If the Sc held all the change, its formal valence would be the charge plus 3. An atom's spin or share is that in its Voronoi cell.", "charges_tried": ["+1", "0", "−1"], "site": "1 of 6", "place_angstrom": [4.69, 2.47, 7.89], "bonds_of_the_La_that_was_there_in_r2scan": "O at 2.38, O at 2.39, O at 2.40, O at 2.41, O at 2.46, O at 2.62 Å", "the_host_cells_atoms_by_number_of_bonds_in_r2scan": {"La": {"5": 2, "6": 22, "7": 17, "8": 1}, "O": {"3": 2, "4": 44, "5": 15, "6": 2}}, "structure_before_relaxing_made_from_the_r2scan_host": {"lattice_angstrom": [[12.027, 0.23, 0.23], [0.225, 12.414, -0.317], [0.245, -0.328, 12.133]], "positions_angstrom": {"La1": [8.21, 11.82, 6.51], "La2": [6.06, 0.1, 10.28], "La3": [2.31, 11.12, 9.7], "La4": [4.23, 10.18, 3.52], "La5": [5.82, 3.58, 11.82], "La6": [10.24, 11.91, 10.28], "La7": [8.06, 4.83, 2.61], "La8": [2.68, 5.59, 10.48], "La9": [1.64, 2.22, 10.28], "La10": [10.46, 7.85, 5.32], "La11": [8.44, 8.94, 8.68], "La12": [3.69, 0.41, 1.14], "La13": [8.68, 6.9, 11.78], "La14": [6.08, 7.59, 5.55], "La15": [1.89, 1.33, 4.78], "La16": [1.86, 6.72, 3.96], "La17": [10.92, 2.04, 8.06], "La18": [7.89, 3.05, 5.91], "La19": [10.48, 9.98, 0.78], "La20": [12.02, 8.44, 9.94], "La21": [5.65, 0.74, 4.33], "La22": [10.21, 0.74, 4.25], "La23": [6.44, 10.21, 0.36], "La24": [6.69, 5.4, 8.74], "La25": [4.8, 11.11, 6.89], "La26": [12.77, 10.44, 3.64], "La27": [10.15, 3.08, 11.61], "La28": [5.02, 7.0, 1.94], "La29": [11.16, 4.2, 4.68], "La30": [8.05, 9.98, 3.64], "La31": [2.45, 8.18, 7.1], "La32": [12.13, 0.87, 1.32], "La33": [2.09, 3.74, 1.67], "La34": [11.43, 6.48, 1.63], "La35": [10.75, 5.68, 8.29], "La36": [7.64, 1.15, 1.41], "La37": [1.79, 4.49, 6.97], "La38": [4.96, 8.41, 9.93], "La39": [-0.36, 10.62, 6.63], "La40": [4.68, 4.27, 4.52], "La41": [2.13, 8.89, 0.52], "O42": [6.67, 15.31, 3.55], "O43": [10.18, 0.83, 12.66], "O44": [6.18, 3.08, 9.66], "O45": [8.02, 11.68, 11.45], "O46": [12.71, 5.19, 3.24], "O47": [3.74, 9.72, 8.36], "O48": [10.08, 10.51, 5.04], "O49": [8.19, 8.41, 5.53], "O50": [3.61, -0.27, 5.23], "O51": [4.93, 5.98, 10.16], "O52": [11.24, 11.61, 2.31], "O53": [4.13, 9.05, 5.65], "O54": [0.99, 9.72, 8.24], "O55": [7.79, 3.27, 0.75], "O56": [0.81, 8.76, 5.38], "O57": [8.37, 9.17, 1.33], "O58": [9.26, 3.05, 3.93], "O59": [9.66, 4.15, 6.99], "O60": [2.84, 3.67, 8.86], "O61": [6.36, 1.2, 6.61], "O62": [0.34, 0.31, 9.21], "O63": [3.15, 6.08, 5.79], "O64": [12.26, -0.14, 5.5], "O65": [0.18, 1.83, 3.12], "O66": [6.65, 5.93, 0.74], "O67": [6.82, 10.91, 8.23], "O68": [5.76, 1.3, 12.34], "O69": [12.46, 2.97, 6.36], "O70": [11.65, 3.73, 9.54], "O71": [9.92, 6.11, 3.69], "O72": [10.47, 8.05, 7.76], "O73": [12.19, 3.25, 0.33], "O74": [6.25, 5.93, 3.83], "O75": [5.4, -0.7, 2.39], "O76": [9.75, 11.13, 8.1], "O77": [3.37, 2.08, 2.91], "O78": [2.57, 8.07, 10.4], "O79": [2.37, 11.26, 1.96], "O80": [3.37, 2.91, 5.96], "O81": [1.17, 6.3, 8.57], "O82": [11.95, 6.03, 6.03], "O83": [6.0, 8.74, 3.21], "O84": [3.52, 5.35, 2.78], "O85": [7.18, 8.46, 10.69], "O86": [1.92, 6.2, 12.65], "O87": [3.96, 0.41, 8.9], "O88": [8.23, 12.45, 3.33], "O89": [9.57, 5.42, 0.74], "O90": [2.79, 8.46, 2.81], "O91": [9.47, 1.61, 9.86], "O92": [2.41, 12.83, 11.41], "O93": [6.44, 10.93, 5.06], "O94": [6.06, 4.38, 6.74], "O95": [6.32, 7.57, 7.95], "O96": [8.83, 6.16, 9.56], "O97": [11.71, 8.67, 2.54], "O98": [3.4, 3.55, 11.76], "O99": [4.47, 8.76, 0.38], "O100": [9.95, 9.49, 10.46], "O101": [0.57, 10.22, 11.31], "O102": [11.13, 7.52, 11.95], "O103": [4.73, -1.43, 11.38], "O104": [9.4, 1.2, 6.42], "Sc105": [4.69, 2.47, 7.89]}}, "gap_in_hse06_ev": 4.92, "gap_in_r2scan_ev": 3.86, "levels": [{"charges": "+1/0", "above_valence_edge_in_hse06_ev": 0.27, "below_conduction_edge_in_hse06_ev": 4.66, "above_valence_edge_in_r2scan_ev": 0.05, "notes_on_hse06": ["Here the spin changes on the atoms beside the Sc, and hardly on the Sc itself."]}, {"charges": "0/−1", "above_valence_edge_in_hse06_ev": 4.22, "below_conduction_edge_in_hse06_ev": 0.7, "above_valence_edge_in_r2scan_ev": 3.46, "notes_on_hse06": ["Here a carrier lies mainly on the film's atoms beyond the defect's first neighbours at charge −1, in a trap that the film has anyway or that the defect made."]}], "vertical_levels": [{"from_charge": "+1", "to_charge": "0", "above_valence_edge_in_hse06_ev": 1.25, "below_conduction_edge_in_hse06_ev": 3.67}], "states_in_hse06": [{"charge": "+1", "unpaired_electrons": 1, "carriers": "on or beside the defect", "lowest_of_the_charges_tried_at_fermi_levels": "below 0.27 eV", "formation_energy_in_r2scan_ev": -0.16, "correction_included_in_hse06_ev": -0.05, "bonds_of_the_added_Sc": "O at 2.05, O at 2.08, O at 2.10, O at 2.23, O at 2.31, O at 2.38 Å", "atoms_with_most_spin": [{"atom": "O80", "spin": 0.7, "from_the_added_atom_angstrom": 2.4, "bonds": "La at 2.36, Sc at 2.38, La at 2.67, La at 2.76 Å"}, {"atom": "O74", "spin": 0.17, "from_the_added_atom_angstrom": 5.4, "bonds": "La at 2.25, La at 2.44, La at 2.60, La at 2.61 Å"}], "other_minima": [{"uncorrected_energy_over_this_in_hse06_ev": -0.34, "unpaired_electrons": 1, "carriers": "some trapped elsewhere in the film"}, {"uncorrected_energy_over_this_in_hse06_ev": 0.07, "unpaired_electrons": 1}], "unpaired_electrons_tried_in_either_method": [1], "starts": {"HSE06": 3, "r²SCAN": 9}, "largest_force_ev_per_angstrom": 0.019, "relaxed_positions_of_atoms_that_moved_over_0.15_angstrom": {"La3": [2.15, 10.97, 9.69], "La6": [10.24, 12.02, 10.15], "La9": [1.96, 2.23, 10.24], "La10": [10.44, 7.85, 5.55], "La13": [8.6, 6.74, 11.86], "La14": [6.13, 7.88, 5.66], "La15": [1.84, 1.3, 4.6], "La17": [11.1, 2.0, 7.94], "La18": [7.9, 2.98, 6.05], "La25": [4.72, 11.31, 6.88], "La35": [10.7, 5.52, 8.43], "La37": [1.79, 4.45, 7.12], "La40": [4.77, 4.44, 4.79], "O42": [6.62, 15.4, 3.71], "O44": [6.04, 2.86, 9.61], "O48": [10.25, 10.43, 4.88], "O49": [8.21, 8.71, 5.77], "O51": [5.04, 5.97, 10.28], "O54": [0.93, 9.53, 8.19], "O60": [3.23, 3.62, 8.74], "O62": [0.2, -0.05, 8.89], "O65": [0.04, 1.84, 3.09], "O66": [6.62, 5.83, 0.95], "O69": [12.63, 2.99, 6.23], "O70": [12.17, 3.66, 9.21], "O71": [9.93, 6.26, 3.84], "O72": [10.28, 7.79, 7.99], "O74": [6.25, 5.99, 4.12], "O77": [3.1, 2.01, 2.67], "O80": [3.62, 2.74, 5.96], "O84": [3.56, 5.35, 2.94], "O87": [4.06, 0.75, 8.75], "O89": [9.57, 5.36, 0.95], "O91": [9.7, 1.79, 9.8], "O92": [2.38, 12.74, 11.28], "O94": [5.98, 4.15, 6.96], "O96": [8.8, 5.48, 9.92], "O97": [11.92, 8.8, 2.16], "O100": [10.07, 9.65, 10.41], "O101": [0.71, 10.01, 11.29], "O102": [10.9, 7.42, 11.88], "Sc105": [4.85, 2.52, 7.98]}}, {"charge": "0", "unpaired_electrons": 0, "lowest_of_the_charges_tried_at_fermi_levels": "above 0.27 eV and below 4.22 eV", "formation_energy_in_r2scan_ev": -0.11, "bonds_of_the_added_Sc": "O at 2.11, O at 2.12, O at 2.15, O at 2.19, O at 2.27, O at 2.34 Å", "unpaired_electrons_tried_in_either_method": [0], "starts": {"HSE06": 2, "r²SCAN": 10}, "largest_force_ev_per_angstrom": 0.012, "relaxed_positions_of_atoms_that_moved_over_0.15_angstrom": {"La2": [5.94, 0.23, 10.2], "La3": [2.18, 10.97, 9.7], "La6": [10.2, 12.02, 10.16], "La9": [1.9, 2.23, 10.25], "La10": [10.44, 7.87, 5.53], "La13": [8.6, 6.75, 11.84], "La14": [6.16, 7.78, 5.62], "La17": [11.05, 2.01, 7.96], "La25": [4.73, 11.27, 6.87], "La35": [10.71, 5.53, 8.4], "La37": [1.82, 4.39, 7.1], "La40": [4.7, 4.35, 4.74], "O44": [5.99, 2.86, 9.6], "O45": [8.0, 11.76, 11.32], "O48": [10.25, 10.45, 4.9], "O49": [8.22, 8.7, 5.76], "O54": [0.96, 9.55, 8.2], "O57": [8.39, 9.34, 1.38], "O60": [3.17, 3.63, 8.8], "O62": [0.2, -0.02, 8.92], "O66": [6.62, 5.85, 0.91], "O70": [12.09, 3.66, 9.26], "O71": [9.94, 6.29, 3.82], "O72": [10.3, 7.82, 7.99], "O74": [6.29, 5.98, 4.05], "O77": [3.2, 2.02, 2.78], "O80": [3.51, 2.78, 6.09], "O87": [4.02, 0.72, 8.73], "O89": [9.57, 5.38, 0.93], "O91": [9.63, 1.78, 9.8], "O94": [5.95, 4.15, 6.92], "O96": [8.81, 5.47, 9.92], "O97": [11.93, 8.81, 2.19], "O100": [10.06, 9.65, 10.41], "O101": [0.72, 9.99, 11.28], "O102": [10.9, 7.45, 11.89]}}, {"charge": "−1", "unpaired_electrons": 1, "carriers": "some trapped elsewhere in the film", "lowest_of_the_charges_tried_at_fermi_levels": "above 4.22 eV", "formation_energy_in_r2scan_ev": 3.35, "correction_included_in_hse06_ev": 0.16, "bonds_of_the_added_Sc": "O at 2.11, O at 2.14, O at 2.15, O at 2.18, O at 2.18, O at 2.37 Å", "atoms_with_most_spin": [{"atom": "La24", "spin": 0.19, "from_the_added_atom_angstrom": 3.5, "bonds": "O at 2.27, O at 2.27, O at 2.45, O at 2.55, O at 2.65 Å"}, {"atom": "La14", "spin": 0.11, "from_the_added_atom_angstrom": 5.9, "bonds": "O at 2.27, O at 2.35, O at 2.46, O at 2.50, O at 2.50 Å"}], "other_minima": [{"uncorrected_energy_over_this_in_hse06_ev": 0.08, "unpaired_electrons": 1}], "unpaired_electrons_tried_in_either_method": [1], "starts": {"HSE06": 2, "r²SCAN": 9}, "largest_force_ev_per_angstrom": 0.044, "relaxed_positions_of_atoms_that_moved_over_0.15_angstrom": {"La2": [5.98, 0.26, 10.2], "La6": [10.32, 12.13, 10.17], "La7": [8.02, 4.82, 2.76], "La8": [2.86, 5.55, 10.49], "La10": [10.3, 7.71, 5.55], "La11": [8.63, 9.22, 8.76], "La13": [8.54, 6.7, 11.83], "La14": [6.19, 7.77, 5.66], "La16": [1.79, 6.79, 4.12], "La17": [11.01, 1.98, 7.92], "La18": [7.84, 3.03, 6.05], "La19": [10.49, 10.01, 0.57], "La20": [12.14, 8.31, 9.88], "La24": [6.5, 5.32, 8.76], "La25": [4.79, 11.31, 6.87], "La26": [12.67, 10.49, 3.49], "La27": [10.08, 3.22, 11.57], "La28": [5.04, 7.03, 2.13], "La31": [2.92, 8.04, 7.38], "La32": [12.09, 1.09, 1.32], "La33": [2.12, 3.89, 1.7], "La35": [10.53, 5.51, 8.4], "La37": [1.74, 4.39, 7.13], "La38": [5.05, 8.5, 10.01], "La39": [-0.25, 10.5, 6.54], "La40": [4.64, 4.36, 4.78], "O42": [6.61, 15.42, 3.71], "O43": [10.19, 0.96, 12.55], "O44": [5.96, 2.86, 9.59], "O45": [8.05, 11.74, 11.31], "O46": [12.66, 5.34, 3.24], "O47": [3.88, 9.92, 8.47], "O48": [10.03, 10.77, 4.88], "O49": [8.19, 8.82, 5.86], "O51": [5.17, 5.79, 10.54], "O52": [11.2, 11.71, 2.15], "O54": [1.14, 9.55, 8.14], "O56": [0.43, 8.66, 5.09], "O57": [8.39, 9.34, 1.35], "O59": [9.77, 3.92, 7.05], "O60": [3.11, 3.61, 8.84], "O63": [3.01, 6.01, 5.88], "O66": [6.64, 5.88, 1.02], "O70": [11.97, 3.71, 9.24], "O71": [9.87, 6.24, 3.79], "O72": [10.46, 7.94, 8.04], "O74": [6.22, 6.01, 4.09], "O76": [9.88, 11.21, 7.99], "O77": [3.22, 2.07, 2.82], "O78": [2.8, 7.98, 10.33], "O80": [3.45, 2.76, 6.11], "O81": [1.33, 6.24, 8.65], "O82": [11.78, 5.93, 6.2], "O83": [6.07, 8.75, 3.36], "O85": [7.35, 8.41, 10.57], "O86": [1.86, 6.15, 12.52], "O87": [4.04, 0.69, 8.74], "O88": [8.17, 12.56, 3.23], "O89": [9.56, 5.4, 0.93], "O91": [9.56, 1.78, 9.77], "O94": [5.84, 4.1, 6.96], "O95": [5.3, 7.3, 7.94], "O96": [8.72, 5.31, 10.0], "O97": [11.93, 8.83, 2.04], "O99": [4.62, 8.76, 0.45], "O100": [10.2, 9.76, 10.36], "O101": [0.84, 9.92, 11.27], "O102": [10.86, 7.42, 11.77]}}]}